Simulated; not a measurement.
{"formula": "BaInIrO6", "space_group": "P312", "property": "phonon spectrum", "method": {"name": "harmonic phonons by finite displacements in r²SCAN", "program": "Our DFT code for the forces and phonopy 4.13 for the interpolation, with our own scripts for the force constants and sums", "known_error": "In our tests of r²SCAN, 11 of 136 crystals with a measured structure had an imaginary mode, and in 7 crystals whose lowest mode was at 20i to 73i cm⁻¹, VASP's lay within 9 cm⁻¹ of it."}, "notes": ["The force constants are from frozen waves at 6 distinct wavevectors, on a superlattice that is at least 10 Å across.", "Its magnetic state has less symmetry than its space group, as has any distortion that comes with it, which can split modes, and where it makes two kinds of one named point, the softer is listed.", "The electrons are smeared by 0.15 eV, which weakens any anomaly that comes from the Fermi surface.", "The zone's boundary is listed only where a wave doubles the cell.", "The k-points can move a metal's low modes far: in our tests a denser mesh raised one by half in one metal, and made a large imaginary one real in another.", "The spectrum is that of this magnetic state, and weak moments that the real metal lacks could hide an instability.", "The dispersion's lines are in the reciprocal axes of the conventional cell, and run from Γ up to the wave that doubles the primitive cell. A point with * is interpolated, which is least sure for the lowest branches, and can make a real mode imaginary. The moments make some equivalent directions unlike. Each line is only one of those, and its indices don't say which.", "A negative frequency is an imaginary one.", "The values leave out spin–orbit coupling.", "The remaining notes are on the crystal's structure and ground state.", "Without a U, r²SCAN can turn an insulating oxide or halide with moments into a metal.", "The magnetic orders were compared without spin–orbit coupling, which is strong on Ir, and can change which is lowest.", "r²SCAN can give a metal moments that are too large, or that the real one lacks, and can choose the wrong order."], "caution": "Some of these results are doubtful; see the notes after them.", "values": {"has_imaginary_modes": true, "most_imaginary_frequency_cm-1": -110, "most_imaginary_at": "Γ", "highest_frequency_cm-1": 723, "optical_frequencies_at_gamma_cm-1": [-110, 72, 73, 101, 104, 137, 160, 198, 214, 223, 235, 256, 377, 382, 424, 444, 452, 509, 509, 555, 606, 608, 616, 723], "frequencies_at_zone_boundary_cm-1": {"M": [-81, 28, 49, 71, 73, 91, 116, 129, 161, 167, 172, 216, 226, 231, 293, 393, 409, 435, 476, 485, 501, 518, 551, 587, 609, 620, 670], "A": [-63, 48, 51, 67, 68, 93, 96, 99, 127, 161, 204, 217, 227, 228, 240, 384, 386, 456, 470, 473, 508, 511, 536, 594, 599, 667, 690], "L": [-40, 23, 52, 59, 74, 94, 116, 131, 139, 172, 174, 215, 224, 245, 275, 383, 409, 444, 460, 501, 518, 544, 550, 583, 594, 632, 646]}, "dispersion_cm-1": {"(ζ, 0, 0)": {"ζ = 0": [-110, 0, 0, 0, 72, 73, 101, 104, 137, 160, 198, 214, 223, 235, 256, 377, 382, 424, 444, 452, 509, 509, 555, 606, 608, 616, 723], "ζ = 1/4*": [-46, 31, 43, 58, 68, 89, 97, 125, 134, 179, 200, 215, 221, 237, 266, 386, 391, 438, 446, 462, 508, 518, 558, 592, 604, 617, 704], "ζ = 1/2": [24, 34, 51, 64, 72, 93, 113, 130, 153, 167, 192, 221, 237, 243, 281, 383, 402, 437, 471, 487, 502, 524, 552, 588, 606, 617, 673]}, "(ζ, ζ, 0)": {"ζ = 0": [-110, 0, 0, 0, 72, 73, 101, 104, 137, 160, 198, 214, 223, 235, 256, 377, 382, 424, 444, 452, 509, 509, 555, 606, 608, 616, 723], "ζ = 1/3*": [-18, 40, 43, 53, 74, 95, 121, 139, 151, 172, 190, 205, 227, 245, 293, 388, 407, 433, 480, 498, 504, 523, 554, 572, 596, 640, 658], "ζ = 1/2": [24, 34, 51, 64, 72, 93, 113, 130, 153, 167, 192, 221, 237, 243, 281, 383, 402, 437, 471, 487, 502, 524, 552, 588, 606, 617, 673]}, "(0, 0, ζ)": {"ζ = 0": [-110, 0, 0, 0, 72, 73, 101, 104, 137, 160, 198, 214, 223, 235, 256, 377, 382, 424, 444, 452, 509, 509, 555, 606, 608, 616, 723], "ζ = 1/4*": [-87, 29, 34, 47, 80, 82, 88, 104, 136, 160, 202, 214, 220, 235, 251, 381, 384, 439, 458, 461, 508, 510, 544, 599, 607, 637, 712], "ζ = 1/2": [-63, 48, 51, 67, 68, 93, 96, 99, 127, 161, 204, 217, 227, 228, 240, 384, 386, 456, 470, 473, 508, 511, 536, 594, 599, 667, 690]}}, "density_of_states": {"bin_width_cm-1": 40, "percent_of_modes": [4, 11, 8, 7, 7, 10, 5, 1, 0, 6, 3, 7, 8, 6, 4, 6, 3, 1, 0], "percent_imaginary": 3.1}, "mean_frequency_cm-1": null, "zero_point_energy_meV_per_atom": null, "vibrational_entropy_J_per_K_mol_atoms": null, "isochoric_heat_capacity_J_per_K_mol_atoms": null}, "structure": {"cell": {"a": 5.464, "c": 5.582}, "sites": [["Ba", "1a", 0, 0, 0], ["In", "1d", "1/3", "2/3", 0.5], ["Ir", "1f", "2/3", "1/3", 0.5], ["O", "6l", 0.4004, 0.0349, 0.6965]], "relaxed_in": "r²SCAN", "starting_structure": "a calculated one from the Alexandria database"}, "ground_state": {"method": "r²SCAN", "program": "our DFT code", "energy_above_hull_meV_per_atom": 123, "magnetic_order": "antiferromagnetic"}, "notes_on_the_results": {"notes": ["The imaginary modes weren't calculated again with more k-points, although too few can make one where the bands are steep.", "There are imaginary modes at 5 of the 6 wavevectors that were calculated. The lowest calculated mode is 110i cm⁻¹ at Γ. It has 81% of its kinetic energy on O, and moves the atoms mostly perpendicular to c. O moves furthest. So in r²SCAN the crystal would distort at 0 K, but that functional can invent such a mode in a magnetic metal. In our test it gave a stable ferromagnet (hcp Co) a mode of about 250i cm⁻¹ in two codes, where PBEsol has a real one at 266 cm⁻¹.", "The sums over the modes don't count as values, since they need every mode to be real. With every imaginary mode, which is 3.1% of all, taken as a real one of the same size, the sums over the zone give a mean frequency of 307 cm⁻¹, a zero-point energy of 57.0 meV per atom, and at 298 K an entropy of 26.7 and a heat capacity of 20.0 J/(K·mol of atoms). The lowest gap in the spectrum runs from 294 to 375 cm⁻¹.", "It's calculated as a metal, without LO–TO splitting, so if the real crystal has a gap, the top of each band of modes may be too low.", "The forces are those of its calculated antiferromagnetic order at 0 K.", "The remaining notes are on the crystal's structure and ground state.", "In its magnetic order, a distortion strains the crystal by up to 0.5% and shifts atoms by up to 0.03 Å, which is averaged out in the structure that is given.", "Spin–orbit coupling takes the ground state's density of states at the Fermi level from 0.62 to 0.40 per eV per atom. So large a change may come from a sharp peak, and is then unreliable."]}, "run_times": {"this_property": ["Our DFT code, r²SCAN single point, 128 runs (spin-polarised): from 48 s (18 atoms, 240 k-points) to 4.8 min (36 atoms, 120 k-points) on 16 vCPUs, summing to 2.8 h.", "phonopy, phonon spectrum and thermal properties from given force constants (9 atoms): 2 s on 4 vCPUs (Intel Xeon).", "phonopy, phonon density of states from given force constants (9 atoms): 2 s on 4 vCPUs (Intel Xeon).", "phonopy, phonon dispersion from given force constants (9 atoms): 1 s on 4 vCPUs (Intel Xeon).", "Together these used 44 vCPU-hours."]}}